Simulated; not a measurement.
{"formula": "WCo", "space_group": "P6_3/mmc", "property": "electric field gradients and quadrupole couplings", "method": {"name": "r²SCAN", "program": "dft", "known_error": "In our tests on 74 crystals, none a known magnet or with a U, 83 quadrupole couplings lay typically 10% from the measured ones, but small ones can be far off, and in four salts with nearly degenerate d orbitals Fe's Mössbauer splittings were mostly 1.6 to 3 times too large."}, "notes": ["The gradients are for atoms at rest. Vzz is the tensor's principal value of largest size. A coupling is the size of eQVzz/h, for the isotope's tabulated quadrupole moment Q (Stone, IAEA, INDC(NDS)-0833, 2021). A site's number counts its element's sites in the structure's order.", "Spin–orbit coupling is left out, which can move the gradients at and beside W. In our tests it moved some heavy elements' by next to nothing, and Bi's in Bi₂Se₃ by over half.", "We haven't compared a gradient at W1 and W2 with measurement, so the known error doesn't cover it.", "The gradients are those of the magnetic state, whose order, uneven filling of the orbitals or slight distortion can give a site a gradient or an asymmetry that the structure's symmetry forbids. Where it makes a site's atoms differ, the largest is given. An NQR line leaves out the hyperfine field of that order, which would split it.", "The remaining notes are on the crystal's structure and ground state.", "r²SCAN puts the magnetic metals Cr, Fe and Co too low in energy beside many of their compounds, so one that has been made can seem unstable, most of all where that element is among its competing phases."], "caution": "Some of these results are doubtful; see the notes after them.", "structure": {"cell": {"a": 4.819, "c": 7.713}, "sites": [["W", "2a", 0, 0, 0], ["W", "4f", "1/3", "2/3", 0.0741], ["Co", "6h", 0.8249, 0.6498, 0.25]], "relaxed_in": "r²SCAN", "starting_structure": "a calculated one from the Open Quantum Materials Database"}, "values": {"sites": {"W1": {"Vzz_1e21_V_per_m2": -3.72, "asymmetry": 0.0}, "W2": {"Vzz_1e21_V_per_m2": -6.61, "asymmetry": 0.0}, "Co": {"Vzz_1e21_V_per_m2": 0.37, "asymmetry": 0.41, "Vzz_axis": "at right angles to c", "isotope": "59Co", "quadrupole_coupling_size_MHz": 3.74, "highest_NQR_line_MHz": 0.787}}}, "ground_state": {"method": "r²SCAN", "program": "dft", "energy_above_hull_meV_per_atom": 137, "magnetic_order": "antiferromagnetic", "kind_of_order_is_decided_in_this_method": false}, "notes_on_the_results": {"notes": ["By Löwdin's projections, Co's d orbitals hold 7.82 electrons, and dxy + dx²−y² − (dxz + dyz)/2 − dz² is +0.01, with z along the axis of Vzz. These counts move charge from anions to cations, so they compare only between sites with like neighbours, and to about 0.03 electron. A positive imbalance makes Vzz more positive, but uneven p orbitals, which aren't counted, often outweigh it.", "At W1 and W2, a coarser mesh of k-points may change the gradient by up to a quarter, or by 0.04 × 10²¹ V/m² where it is small.", "The remaining notes are on the crystal's structure and ground state.", "Another structure of this formula, one built by analogy with a form of MoCo, in space group R-3m, lies 40 meV per atom below the crystal.", "The magnetic order is undecided, since the lowest states are too close to rank with confidence. DFT often gives a metal weak moments that the real one lacks, so this one's may not be real."]}, "run_times": {"this_property": ["r²SCAN single point with electric field gradients, 6 runs (12 atoms, spin-polarised): from 58 s (700 k-points) to 11 min (1,521 k-points) on 16 vCPUs (Intel Xeon), summing to 28 min.", "r²SCAN single point, 2 runs (12 atoms, 700 k-points, spin-polarised): 71 s to 5.8 min each on 16 vCPUs (Intel Xeon).", "Together these used 9.4 vCPU-hours."]}}